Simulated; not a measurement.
{"formula": "KYb3F10", "space_group": "Fm-3m", "property": "a calculation that gave no result", "of": {"calculation": "the dielectric response"}, "method": {"name": "the dielectric response, for the crystal as relaxed in r²SCAN", "program": "dft"}, "notes": ["Perturbation theory here doesn't take r²SCAN with spin. So this calculation moves atoms for the vibrations and the Born charges, and takes the electronic permittivity from HSE06, or failing that from PBEsol. It also repeats the whole in PBEsol, for comparison.", "The remaining notes are on the crystal's structure and ground state.", "r²SCAN binds trivalent Yb too weakly, by about 0.6 eV for each Yb atom beyond its usual error, and divalent YbCl₂ by 0.4, in our tests against measurement. It also puts Yb's filled 4f levels too high, which narrows the gap of a compound of divalent Yb or closes it.", "Beside the open 4f shell of trivalent Ce, Eu or Yb, the gap in r²SCAN usually opens at the 4f levels, and was 4 to 8 times too narrow in our tests on five oxides.", "With spin–orbit coupling a gap in r²SCAN is usually too narrow, so it needn't be nearer the real one than the gap without.", "r²SCAN can choose the wrong magnetic order, or give one to a crystal that really has none."], "caution": "The crystal's structure or ground state is in some doubt; see the notes after the results.", "structure": {"cell": {"a": 11.385}, "sites": [["K", "8c", 0.25, 0.25, 0.25], ["Yb", "24e", 0.2597, 0, 0], ["F", "32f", 0.3877, 0.3877, 0.3877], ["F", "48h", 0, 0.1655, 0.1655]], "relaxed_in": "r²SCAN", "starting_structure": "a measured one from the Crystallography Open Database"}, "ground_state": {"method": "r²SCAN", "program": "dft", "energy_above_hull_meV_per_atom": 0, "magnetic_order": "ferromagnetic", "kind_of_order_is_decided_in_this_method": false}, "notes_on_the_results": {"notes": ["The electrons did not reach self-consistency.", "The remaining notes are on the crystal's structure and ground state.", "The magnetic order is undecided, since the lowest states are too close to rank with confidence.", "The ground state's band edges weren't searched for again with spin–orbit coupling, so its gap with that may be too wide."]}, "run_times": {"this_calculation": ["r²SCAN finite-difference Γ-point phonons with their ground state (28 atoms, 4×4×4 k-mesh, spin-polarised): 13 min on 16 vCPUs (Intel Xeon).", "r²SCAN single point with Berry-phase polarisation, 6 runs (28 atoms, 5×5×5 k-mesh, spin-polarised): 2.3 to 16 min each on 16 vCPUs (Intel Xeon), summing to 45 min.", "r²SCAN single point with Berry-phase polarisation, with its SCF unconverged, 2 runs (28 atoms, 5×5×5 k-mesh, spin-polarised): 12 to 26 min each on 16 vCPUs (Intel Xeon).", "Together these used 26 vCPU-hours."]}}